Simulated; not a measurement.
{"formula": "Sr3Cu4Zn7", "space_group": "C2/m", "property": "plasma frequency and Fermi velocity", "method": {"name": "r²SCAN", "program": "The DFT code and BoltzTraP2 26.3.1", "known_error": "In our tests on 28 metals, its plasma frequencies missed the measured ones by 13% in the median and were mostly too high, most of all in the magnets Fe and FeSn, at 1.7 and 2.6 times the measured."}, "notes": ["BoltzTraP2 interpolated the bands from 12388 irreducible k-points. The sums over the Fermi surface are at 300 K, without spin–orbit coupling. The plasma frequency is Drude's, unscreened. All electrons are taken to have one mean free path λ, which isn't calculated. Correlations that make electrons heavier are left out."], "caution": "The crystal's structure or ground state is in some doubt; see the notes after the results.", "structure": {"cell": {"a": 15.881, "b": 4.279, "c": 10.346, "beta": 128.21}, "sites": [["Sr", "2a", 0, 0, 0], ["Sr", "4i", 0.3009, 0, 0.3055], ["Cu", "4i", 0.105, 0, 0.815], ["Cu", "4i", 0.3042, 0, 0.5973], ["Zn", "2c", 0, 0, 0.5], ["Zn", "4i", 0.1074, 0, 0.3883], ["Zn", "4i", 0.3064, 0, 1.0064], ["Zn", "4i", 0.4993, 0, 0.2641]], "relaxed_in": "r²SCAN", "starting_structure": "a calculated one from the Alexandria database"}, "values": {"plasma_frequency_eV": 4.88, "rms_fermi_velocity_1e5_m_per_s": 5.92, "resistivity_times_mean_free_path_1e-16_ohm_m2": 13.7, "lowest_plasma_frequency_eV": 3.79, "highest_plasma_frequency_eV": 5.46, "resistivity_times_mean_free_path_along_best_axis_1e-16_ohm_m2": 11.4, "resistivity_times_mean_free_path_along_worst_axis_1e-16_ohm_m2": 20.2}, "ground_state": {"method": "r²SCAN", "program": "dft", "energy_above_hull_meV_per_atom": 49, "magnetic_order": "none"}, "notes_on_the_results": {"notes": ["The plasma frequency is 5.46 eV at 4° from the normal to the bc plane, 5.24 along b and 3.79 at 4° from c, with a root mean square of 4.88. On their own k-mesh, these sums have 0.51 states per eV and atom at the Fermi level.", "The resistivity times λ is 11.4 × 10⁻¹⁶ Ω m² at 3° from the normal to the bc plane, 12.1 along b and 20.2 at 3° from c, with a harmonic mean of 13.7.", "The remaining notes are on the crystal's structure and ground state.", "The crystal's relaxation moved far from the starting structure."]}, "run_times": {"this_property": ["r²SCAN single point with band energies, 25 runs (14 atoms, 160 k-points): from 10 s (bands at 85 k-points) to 91 s (bands at 1,121 k-points) on 16 vCPUs, summing to 20 min.", "BoltzTraP2, band interpolation and Boltzmann transport, 4 runs (14 atoms, 8 bands): from 5 s (85 irreducible k-points) to 21 s (1,580 irreducible k-points) on 4 vCPUs, summing to 42 s.", "BoltzTraP2, band interpolation and Boltzmann transport, 2 runs (14 atoms, 8 bands): 72 s (4,484 irreducible k-points) and 8.7 min (12,388 irreducible k-points) on 32 vCPUs.", "Together these used 11 vCPU-hours."]}}